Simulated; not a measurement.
{"series": "on AlN(10-10), with one NH₂ on each top Al and one H on each top N: a precursor of Al binds at N–H and loses H as H₂", "what_changes": "the rest of the precursor", "about": "These values are gathered from the members' own records, and the series may have further members that aren't given here. A pair of members is compared in the methods that have both. The methods disagree on it if two put it in opposite orders, each by more than any stated margin, and it's otherwise too close to tell if one is within that margin. Signs are counted likewise. A percentage is null where the mean size is within the margin. Agreement between methods doesn't show that they're right.", "quantities": [{"quantity": "the barrier from the lowest earlier minimum on the surface to the saddle, in eV", "methods_and_checks": ["Plane-wave PAW DFT on slabs in VASP 6.6.1, with no zero-point terms. A learned potential proposed the structures, r²SCAN+rVV10 converged them, and any other method is a single point on those. This sort of step missed our check against measurements. Against 4 measured apparent activation energies, of silanes with silica's OH and of water with Al–CH₃, with zero-point terms added, r²SCAN+rVV10 was off by 0.27 eV on average (31% of their mean size), and too low in 2. On the same structures the error was 0.26 eV (30%) in HSE06-D3(BJ), 0.28 eV (33%) in rev-vdW-DF2, 0.48 eV (56%) in RPBE. Of 5 differences over 0.3 eV between those cases, r²SCAN+rVV10 had the right sign in 3, and was off by 0.45 eV (55%) on average. One reference was measured in supercritical CO₂, and one is our slope through two measured rates. No barrier of a metal precursor, or on a nitride, was checked. As a rough test of energies, one molecule's ligand exchanges in r²SCAN+rVV10 released this share of a whole cycle's measured heat, which includes the film's condensation: 72% for Al₂O₃. These checks, and any counts of repeated searches, are from calculations in our DFT code, another code. On our DFT code's structures for 81 cases, VASP's barriers and energies differed from that code's by a mean 0.016 eV in r²SCAN+rVV10 (1.4% of their mean size), by 0.009 eV or less in HSE06-D3(BJ) and RPBE (under 1%), and by 0.031 eV in rev-vdW-DF2 (3%). In the 38 quickest of 64 cases that were repeated whole, r²SCAN+rVV10's values differed by a median 0.013 eV (1%). But three of those searches ended with another path or site, and had values up to fourfold, or 1.5 eV, apart. RPBE has no dispersion term, so can put a state that dispersion binds, as it does a large adsorbed molecule, far too high. The methods' agreement is therefore also counted without it."], "members": [{"member": "AlH₃(NEtMe₂)", "note": "Its own record lists a doubt.", "r²SCAN+rVV10": 0.82, "HSE06-D3(BJ)": 0.91, "rev-vdW-DF2": 0.85, "RPBE": 1.06}, {"member": "AlH₃(NMe₃)", "note": "Its own record lists a doubt.", "r²SCAN+rVV10": 0.9, "HSE06-D3(BJ)": 0.92, "rev-vdW-DF2": 0.94, "RPBE": 1.26}], "agreement": {"margin": 0.03, "all methods but RPBE": {"on_each_member's_sign": {"agree": 2, "disagree": 0}, "on_each_pair's_order": {"agree": 0, "disagree": 0, "too_close_to_tell": 1}}, "all methods": {"on_each_member's_sign": {"agree": 2, "disagree": 0}, "on_each_pair's_order": {"agree": 0, "disagree": 0, "too_close_to_tell": 1}}, "HSE06-D3(BJ) against r²SCAN+rVV10": {"on_each_member's_sign": {"agree": 2, "disagree": 0}, "on_each_pair's_order": {"agree": 0, "disagree": 0, "too_close_to_tell": 1}, "mean_difference": 0.055, "mean_absolute_difference_as_percent_of_the_mean_size": 6.4, "mean_absolute_difference_in_changes_between_members_as_percent_of_their_mean_size": 87.5}, "rev-vdW-DF2 against r²SCAN+rVV10": {"on_each_member's_sign": {"agree": 2, "disagree": 0}, "on_each_pair's_order": {"agree": 1, "disagree": 0}, "mean_difference": 0.035, "mean_absolute_difference_as_percent_of_the_mean_size": 4.1, "mean_absolute_difference_in_changes_between_members_as_percent_of_their_mean_size": 12.5}, "RPBE against r²SCAN+rVV10": {"on_each_member's_sign": {"agree": 2, "disagree": 0}, "on_each_pair's_order": {"agree": 1, "disagree": 0}, "mean_difference": 0.3, "mean_absolute_difference_as_percent_of_the_mean_size": 34.9, "mean_absolute_difference_in_changes_between_members_as_percent_of_their_mean_size": 150.0}}}, {"quantity": "the largest rise on the whole way from the reactants to the products, any desorption included, in eV", "methods_and_checks": ["Plane-wave PAW DFT on slabs in VASP 6.6.1, with no zero-point terms. A learned potential proposed the structures, r²SCAN+rVV10 converged them, and any other method is a single point on those. This sort of step missed our check against measurements. Against 4 measured apparent activation energies, of silanes with silica's OH and of water with Al–CH₃, with zero-point terms added, r²SCAN+rVV10 was off by 0.27 eV on average (31% of their mean size), and too low in 2. On the same structures the error was 0.26 eV (30%) in HSE06-D3(BJ), 0.28 eV (33%) in rev-vdW-DF2, 0.48 eV (56%) in RPBE. Of 5 differences over 0.3 eV between those cases, r²SCAN+rVV10 had the right sign in 3, and was off by 0.45 eV (55%) on average. One reference was measured in supercritical CO₂, and one is our slope through two measured rates. No barrier of a metal precursor, or on a nitride, was checked. As a rough test of energies, one molecule's ligand exchanges in r²SCAN+rVV10 released this share of a whole cycle's measured heat, which includes the film's condensation: 72% for Al₂O₃. These checks, and any counts of repeated searches, are from calculations in our DFT code, another code. On our DFT code's structures for 81 cases, VASP's barriers and energies differed from that code's by a mean 0.016 eV in r²SCAN+rVV10 (1.4% of their mean size), by 0.009 eV or less in HSE06-D3(BJ) and RPBE (under 1%), and by 0.031 eV in rev-vdW-DF2 (3%). In the 38 quickest of 64 cases that were repeated whole, r²SCAN+rVV10's values differed by a median 0.013 eV (1%). But three of those searches ended with another path or site, and had values up to fourfold, or 1.5 eV, apart. RPBE has no dispersion term, so can put a state that dispersion binds, as it does a large adsorbed molecule, far too high. The methods' agreement is therefore also counted without it."], "members": [{"member": "AlH₃(NEtMe₂)", "note": "Its own record lists a doubt.", "r²SCAN+rVV10": 0.82, "HSE06-D3(BJ)": 0.91, "rev-vdW-DF2": 0.85, "RPBE": 1.06}, {"member": "AlH₃(NMe₃)", "note": "Its own record lists a doubt.", "r²SCAN+rVV10": 0.9, "HSE06-D3(BJ)": 0.92, "rev-vdW-DF2": 0.94, "RPBE": 1.26}], "agreement": {"margin": 0.03, "all methods but RPBE": {"on_each_member's_sign": {"agree": 2, "disagree": 0}, "on_each_pair's_order": {"agree": 0, "disagree": 0, "too_close_to_tell": 1}}, "all methods": {"on_each_member's_sign": {"agree": 2, "disagree": 0}, "on_each_pair's_order": {"agree": 0, "disagree": 0, "too_close_to_tell": 1}}, "HSE06-D3(BJ) against r²SCAN+rVV10": {"on_each_member's_sign": {"agree": 2, "disagree": 0}, "on_each_pair's_order": {"agree": 0, "disagree": 0, "too_close_to_tell": 1}, "mean_difference": 0.055, "mean_absolute_difference_as_percent_of_the_mean_size": 6.4, "mean_absolute_difference_in_changes_between_members_as_percent_of_their_mean_size": 87.5}, "rev-vdW-DF2 against r²SCAN+rVV10": {"on_each_member's_sign": {"agree": 2, "disagree": 0}, "on_each_pair's_order": {"agree": 1, "disagree": 0}, "mean_difference": 0.035, "mean_absolute_difference_as_percent_of_the_mean_size": 4.1, "mean_absolute_difference_in_changes_between_members_as_percent_of_their_mean_size": 12.5}, "RPBE against r²SCAN+rVV10": {"on_each_member's_sign": {"agree": 2, "disagree": 0}, "on_each_pair's_order": {"agree": 1, "disagree": 0}, "mean_difference": 0.3, "mean_absolute_difference_as_percent_of_the_mean_size": 34.9, "mean_absolute_difference_in_changes_between_members_as_percent_of_their_mean_size": 150.0}}}, {"quantity": "the saddle's energy from the gas, in eV", "methods_and_checks": ["Plane-wave PAW DFT on slabs in VASP 6.6.1, with no zero-point terms. A learned potential proposed the structures, r²SCAN+rVV10 converged them, and any other method is a single point on those. This sort of step missed our check against measurements. Against 4 measured apparent activation energies, of silanes with silica's OH and of water with Al–CH₃, with zero-point terms added, r²SCAN+rVV10 was off by 0.27 eV on average (31% of their mean size), and too low in 2. On the same structures the error was 0.26 eV (30%) in HSE06-D3(BJ), 0.28 eV (33%) in rev-vdW-DF2, 0.48 eV (56%) in RPBE. Of 5 differences over 0.3 eV between those cases, r²SCAN+rVV10 had the right sign in 3, and was off by 0.45 eV (55%) on average. One reference was measured in supercritical CO₂, and one is our slope through two measured rates. No barrier of a metal precursor, or on a nitride, was checked. As a rough test of energies, one molecule's ligand exchanges in r²SCAN+rVV10 released this share of a whole cycle's measured heat, which includes the film's condensation: 72% for Al₂O₃. These checks, and any counts of repeated searches, are from calculations in our DFT code, another code. On our DFT code's structures for 81 cases, VASP's barriers and energies differed from that code's by a mean 0.016 eV in r²SCAN+rVV10 (1.4% of their mean size), by 0.009 eV or less in HSE06-D3(BJ) and RPBE (under 1%), and by 0.031 eV in rev-vdW-DF2 (3%). In the 38 quickest of 64 cases that were repeated whole, r²SCAN+rVV10's values differed by a median 0.013 eV (1%). But three of those searches ended with another path or site, and had values up to fourfold, or 1.5 eV, apart. RPBE has no dispersion term, so can put a state that dispersion binds, as it does a large adsorbed molecule, far too high. The methods' agreement is therefore also counted without it."], "members": [{"member": "AlH₃(NEtMe₂)", "note": "Its own record lists a doubt.", "r²SCAN+rVV10": -0.19, "HSE06-D3(BJ)": -0.22, "rev-vdW-DF2": -0.05, "RPBE": 1.06}, {"member": "AlH₃(NMe₃)", "note": "Its own record lists a doubt.", "r²SCAN+rVV10": -0.09, "HSE06-D3(BJ)": -0.18, "rev-vdW-DF2": 0.05, "RPBE": 1.17}], "agreement": {"margin": 0.03, "all methods but RPBE": {"on_each_member's_sign": {"agree": 1, "disagree": 1}, "on_each_pair's_order": {"agree": 1, "disagree": 0}}, "all methods": {"on_each_member's_sign": {"agree": 0, "disagree": 2}, "on_each_pair's_order": {"agree": 1, "disagree": 0}}, "HSE06-D3(BJ) against r²SCAN+rVV10": {"on_each_member's_sign": {"agree": 2, "disagree": 0}, "on_each_pair's_order": {"agree": 1, "disagree": 0}, "mean_difference": -0.06, "mean_absolute_difference_as_percent_of_the_mean_size": 42.9, "mean_absolute_difference_in_changes_between_members_as_percent_of_their_mean_size": 60.0}, "rev-vdW-DF2 against r²SCAN+rVV10": {"on_each_member's_sign": {"agree": 1, "disagree": 1}, "on_each_pair's_order": {"agree": 1, "disagree": 0}, "mean_difference": 0.14, "mean_absolute_difference_as_percent_of_the_mean_size": 100.0, "mean_absolute_difference_in_changes_between_members_as_percent_of_their_mean_size": 0.0}, "RPBE against r²SCAN+rVV10": {"on_each_member's_sign": {"agree": 0, "disagree": 2}, "on_each_pair's_order": {"agree": 1, "disagree": 0}, "mean_difference": 1.25, "mean_absolute_difference_as_percent_of_the_mean_size": 896.4, "mean_absolute_difference_in_changes_between_members_as_percent_of_their_mean_size": 10.0}}}, {"quantity": "the adsorption energy, in eV", "methods_and_checks": ["Plane-wave PAW DFT on slabs in VASP 6.6.1, with no zero-point terms. A learned potential proposed the structures, r²SCAN+rVV10 converged them, and any other method is a single point on those. This sort of step missed our check against measurements. Against 4 measured apparent activation energies, of silanes with silica's OH and of water with Al–CH₃, with zero-point terms added, r²SCAN+rVV10 was off by 0.27 eV on average (31% of their mean size), and too low in 2. On the same structures the error was 0.26 eV (30%) in HSE06-D3(BJ), 0.28 eV (33%) in rev-vdW-DF2, 0.48 eV (56%) in RPBE. Of 5 differences over 0.3 eV between those cases, r²SCAN+rVV10 had the right sign in 3, and was off by 0.45 eV (55%) on average. One reference was measured in supercritical CO₂, and one is our slope through two measured rates. No barrier of a metal precursor, or on a nitride, was checked. As a rough test of energies, one molecule's ligand exchanges in r²SCAN+rVV10 released this share of a whole cycle's measured heat, which includes the film's condensation: 72% for Al₂O₃. These checks, and any counts of repeated searches, are from calculations in our DFT code, another code. On our DFT code's structures for 81 cases, VASP's barriers and energies differed from that code's by a mean 0.016 eV in r²SCAN+rVV10 (1.4% of their mean size), by 0.009 eV or less in HSE06-D3(BJ) and RPBE (under 1%), and by 0.031 eV in rev-vdW-DF2 (3%). In the 38 quickest of 64 cases that were repeated whole, r²SCAN+rVV10's values differed by a median 0.013 eV (1%). But three of those searches ended with another path or site, and had values up to fourfold, or 1.5 eV, apart. RPBE has no dispersion term, so can put a state that dispersion binds, as it does a large adsorbed molecule, far too high. The methods' agreement is therefore also counted without it."], "members": [{"member": "AlH₃(NEtMe₂)", "note": "Its own record lists a doubt.", "r²SCAN+rVV10": -1.01, "HSE06-D3(BJ)": -1.14, "rev-vdW-DF2": -0.9, "RPBE": 0.0}, {"member": "AlH₃(NMe₃)", "note": "Its own record lists a doubt.", "r²SCAN+rVV10": -0.99, "HSE06-D3(BJ)": -1.11, "rev-vdW-DF2": -0.89, "RPBE": -0.09}], "agreement": {"margin": 0.03, "all methods but RPBE": {"on_each_member's_sign": {"agree": 2, "disagree": 0}, "on_each_pair's_order": {"agree": 0, "disagree": 0, "too_close_to_tell": 1}}, "all methods": {"on_each_member's_sign": {"agree": 1, "disagree": 0, "too_close_to_tell": 1}, "on_each_pair's_order": {"agree": 0, "disagree": 0, "too_close_to_tell": 1}}, "HSE06-D3(BJ) against r²SCAN+rVV10": {"on_each_member's_sign": {"agree": 2, "disagree": 0}, "on_each_pair's_order": {"agree": 0, "disagree": 0, "too_close_to_tell": 1}, "mean_difference": -0.125, "mean_absolute_difference_as_percent_of_the_mean_size": 12.5, "mean_absolute_difference_in_changes_between_members_as_percent_of_their_mean_size": null}, "rev-vdW-DF2 against r²SCAN+rVV10": {"on_each_member's_sign": {"agree": 2, "disagree": 0}, "on_each_pair's_order": {"agree": 0, "disagree": 0, "too_close_to_tell": 1}, "mean_difference": 0.105, "mean_absolute_difference_as_percent_of_the_mean_size": 10.5, "mean_absolute_difference_in_changes_between_members_as_percent_of_their_mean_size": null}, "RPBE against r²SCAN+rVV10": {"on_each_member's_sign": {"agree": 1, "disagree": 0, "too_close_to_tell": 1}, "on_each_pair's_order": {"agree": 0, "disagree": 0, "too_close_to_tell": 1}, "mean_difference": 0.955, "mean_absolute_difference_as_percent_of_the_mean_size": 95.5, "mean_absolute_difference_in_changes_between_members_as_percent_of_their_mean_size": null}}}, {"quantity": "the reaction energy, in eV", "methods_and_checks": ["Plane-wave PAW DFT on slabs in VASP 6.6.1, with no zero-point terms. A learned potential proposed the structures, r²SCAN+rVV10 converged them, and any other method is a single point on those. This sort of step missed our check against measurements. Against 4 measured apparent activation energies, of silanes with silica's OH and of water with Al–CH₃, with zero-point terms added, r²SCAN+rVV10 was off by 0.27 eV on average (31% of their mean size), and too low in 2. On the same structures the error was 0.26 eV (30%) in HSE06-D3(BJ), 0.28 eV (33%) in rev-vdW-DF2, 0.48 eV (56%) in RPBE. Of 5 differences over 0.3 eV between those cases, r²SCAN+rVV10 had the right sign in 3, and was off by 0.45 eV (55%) on average. One reference was measured in supercritical CO₂, and one is our slope through two measured rates. No barrier of a metal precursor, or on a nitride, was checked. As a rough test of energies, one molecule's ligand exchanges in r²SCAN+rVV10 released this share of a whole cycle's measured heat, which includes the film's condensation: 72% for Al₂O₃. These checks, and any counts of repeated searches, are from calculations in our DFT code, another code. On our DFT code's structures for 81 cases, VASP's barriers and energies differed from that code's by a mean 0.016 eV in r²SCAN+rVV10 (1.4% of their mean size), by 0.009 eV or less in HSE06-D3(BJ) and RPBE (under 1%), and by 0.031 eV in rev-vdW-DF2 (3%). In the 38 quickest of 64 cases that were repeated whole, r²SCAN+rVV10's values differed by a median 0.013 eV (1%). But three of those searches ended with another path or site, and had values up to fourfold, or 1.5 eV, apart. RPBE has no dispersion term, so can put a state that dispersion binds, as it does a large adsorbed molecule, far too high. The methods' agreement is therefore also counted without it."], "members": [{"member": "AlH₃(NEtMe₂)", "note": "Its own record lists a doubt.", "r²SCAN+rVV10": -1.82, "HSE06-D3(BJ)": -1.93, "rev-vdW-DF2": -1.72, "RPBE": -0.75}, {"member": "AlH₃(NMe₃)", "note": "Its own record lists a doubt.", "r²SCAN+rVV10": -1.76, "HSE06-D3(BJ)": -1.81, "rev-vdW-DF2": -1.64, "RPBE": -0.58}], "agreement": {"margin": 0.03, "all methods but RPBE": {"on_each_member's_sign": {"agree": 2, "disagree": 0}, "on_each_pair's_order": {"agree": 1, "disagree": 0}}, "all methods": {"on_each_member's_sign": {"agree": 2, "disagree": 0}, "on_each_pair's_order": {"agree": 1, "disagree": 0}}, "HSE06-D3(BJ) against r²SCAN+rVV10": {"on_each_member's_sign": {"agree": 2, "disagree": 0}, "on_each_pair's_order": {"agree": 1, "disagree": 0}, "mean_difference": -0.08, "mean_absolute_difference_as_percent_of_the_mean_size": 4.5, "mean_absolute_difference_in_changes_between_members_as_percent_of_their_mean_size": 100.0}, "rev-vdW-DF2 against r²SCAN+rVV10": {"on_each_member's_sign": {"agree": 2, "disagree": 0}, "on_each_pair's_order": {"agree": 1, "disagree": 0}, "mean_difference": 0.11, "mean_absolute_difference_as_percent_of_the_mean_size": 6.1, "mean_absolute_difference_in_changes_between_members_as_percent_of_their_mean_size": 33.3}, "RPBE against r²SCAN+rVV10": {"on_each_member's_sign": {"agree": 2, "disagree": 0}, "on_each_pair's_order": {"agree": 1, "disagree": 0}, "mean_difference": 1.12, "mean_absolute_difference_as_percent_of_the_mean_size": 62.8, "mean_absolute_difference_in_changes_between_members_as_percent_of_their_mean_size": 183.3}}}]}